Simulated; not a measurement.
{"material": "amorphous B₀.₆Si₀.₄N₁.₁₃ on 3C-SiC", "family": "amorphous insulators on silicon, germanium and other cubic channels", "design": {"channel": "3C-SiC", "host": "B", "guest": "Si", "share": 0.4, "nitrogen": 1}, "what": "one periodic stack of amorphous B₀.₆Si₀.₄N₁.₁₃ and 3C-SiC(001), with two interfaces", "formula": "B35C60N79Si93", "method": "A stack is periodic, with two abrupt interfaces on 3C-SiC(001), and has no native oxide, interlayer, hydrogen or fixed charge. Both of the channel's faces end in Si. The insulator has just enough extra anions to take the electrons of the faces' cut bonds. The insulator was melted and quenched between the faces by the learned potential PET-MAD, with every mass set to 25 u, under restraints that keep the channel whole, its back bonds free of anions, the anions apart and the film unpolarised. Then r²SCAN relaxed it for up to about eight steps at one k-point, with the channel's inner planes held, and lined up the two sides by the potentials at their atoms. The insulator's edges are medians over 4 cells of the glass alone, which PET-MAD quenched and r²SCAN relaxed. They are from PBE0 with 1/ε∞ of exact exchange, in one snapshot of PET-MAD's zero-point and 300 K vibrations. The channel's edges are HSE06's at r²SCAN's lattice, with the valence edge raised as spin–orbit coupling raises r²SCAN's. The code is our DFT code, but for the channel's lattice and spin–orbit shift and the glass's ε∞, which are VASP's.", "check_against_measurements": {"summary": "This method failed its check, against internal photoemission from one group on 12 channels and photoemission from seven groups on silicon. Between channels, a change in the insulator's conduction edge over the channel's valence edge was 0.68 eV off (root mean square), where 0.5 was allowed and predicting no change gives 0.70. A change of insulator was 0.69 eV off for electrons, against 0.64, and 0.87 for holes, against 0.92. Without silica, both were about twice as far off as predicting no change. Against internal photoemission, the conduction edges of insulators other than silica lay 0.5 eV too low on silicon, on average, and 0.5 eV too high on germanium. Barriers for holes were 0.7 eV too high on average, and Al₂O₃'s and HfO₂'s on silicon 0.9 to 2.3 eV too high. Nine of the alloy channels weren't compared, SiGe among them. The channel's gap, which the barrier for electrons subtracts, is unchecked, as are the density, the permittivity and the bonds.", "properties": {}}, "caveats": ["The potential feels no long-range field, and it sets where the ions near the interface end up, and so the interface's dipole. Melting eight pairs again in r²SCAN moved their mean barriers by up to 0.7 eV, and the standard errors leave that out.", "A stack has a gap if r²SCAN gives it over 0.3 eV at its one k-point. The others are averaged in, and the mean is unsound if they are the majority.", "By our own rule, a cell is partly crystallised if its cations' strongest Bragg peak is over half a perfect crystal's. Glassy ones have 0.15 to 0.4 of it, and some lie between.", "The hybrid's gaps of these glasses can miss those of real films by about 2 eV either way. Silica's is 9.9 eV against a measured 8.9 (Afanas'ev and Stesmans, 2000)."], "this_stack": {"electron_barrier_ev": 2.876, "hole_barrier_ev": -0.191, "r2scan_gap_at_one_k_point_ev": 0.122}, "mean_of_all_stacks": {"electron_barrier_ev": 2.772, "hole_barrier_ev": -0.095, "percent_with_a_gap": 60.0}, "partly_crystallised": false, "strongest_bragg_peak_of_the_cations": 0.189, "mean_atom_of_the_channel_faces": {"bonds_to_insulator_anions": 2.0, "bonds_to_insulator_cations": 0.1, "bonds_along_the_face": 0.0, "share_with_under_four_bonds": 0.05}, "largest_force_left_ev_angstrom": 0.06, "quench_ps": 14.1, "structure_from_learned_potential": {"lattice_angstrom": [[8.708, 4.354, 0.0], [-4.354, 8.708, 0.0], [0.0, 0.0, 30.178]], "sites_fractional": [["Si", 0.9767, 0.9993, 0.4358], ["Si", 0.2916, 0.1096, 0.4277], ["Si", 0.2069, 0.4045, 0.4307], ["Si", 0.5008, 0.4987, 0.4306], ["Si", 0.3917, 0.7918, 0.4399], ["Si", 0.6948, 0.8876, 0.438], ["Si", 0.6245, 0.2126, 0.4355], ["Si", 0.9098, 0.3037, 0.4329], ["Si", 0.801, 0.5975, 0.4295], ["Si", 0.0994, 0.7044, 0.4314], ["C", 0.2493, 0.2542, 0.3933], ["C", 0.3485, 0.9494, 0.4021], ["C", 0.4419, 0.6513, 0.3978], ["C", 0.555, 0.3477, 0.3965], ["C", 0.6477, 0.0472, 0.4022], ["C", 0.7496, 0.7512, 0.3964], ["C", 0.8505, 0.4468, 0.3954], ["C", 0.9517, 0.15, 0.3982], ["C", 0.0472, 0.8565, 0.3981], ["C", 0.1552, 0.5547, 0.3957], ["Si", 0.0973, 0.1988, 0.3594], ["Si", 0.1972, 0.9004, 0.3614], ["Si", 0.3007, 0.6016, 0.3598], ["Si", 0.4048, 0.3007, 0.3594], ["Si", 0.5013, 0.0003, 0.3625], ["Si", 0.5974, 0.7004, 0.3614], ["Si", 0.7021, 0.3997, 0.3597], ["Si", 0.7985, 0.0986, 0.3618], ["Si", 0.8985, 0.8012, 0.3607], ["Si", 0.0018, 0.5009, 0.3605], ["C", 0.15, 0.05, 0.3246], ["C", 0.45, 0.15, 0.3246], ["C", 0.35, 0.45, 0.3246], ["C", 0.65, 0.55, 0.3246], ["C", 0.55, 0.85, 0.3246], ["C", 0.85, 0.95, 0.3246], ["C", 0.75, 0.25, 0.3246], ["C", 0.05, 0.35, 0.3246], ["C", 0.95, 0.65, 0.3246], ["C", 0.25, 0.75, 0.3246], ["Si", 0.0, 0.0, 0.2886], ["Si", 0.3, 0.1, 0.2886], ["Si", 0.2, 0.4, 0.2886], ["Si", 0.5, 0.5, 0.2886], ["Si", 0.4, 0.8, 0.2886], ["Si", 0.7, 0.9, 0.2886], ["Si", 0.6, 0.2, 0.2886], ["Si", 0.9, 0.3, 0.2886], ["Si", 0.8, 0.6, 0.2886], ["Si", 0.1, 0.7, 0.2886], ["C", 0.25, 0.25, 0.2525], ["C", 0.35, 0.95, 0.2525], ["C", 0.45, 0.65, 0.2525], ["C", 0.55, 0.35, 0.2525], ["C", 0.65, 0.05, 0.2525], ["C", 0.75, 0.75, 0.2525], ["C", 0.85, 0.45, 0.2525], ["C", 0.95, 0.15, 0.2525], ["C", 0.05, 0.85, 0.2525], ["C", 0.15, 0.55, 0.2525], ["Si", 0.1, 0.2, 0.2164], ["Si", 0.2, 0.9, 0.2164], ["Si", 0.3, 0.6, 0.2164], ["Si", 0.4, 0.3, 0.2164], ["Si", 0.5, 1.0, 0.2164], ["Si", 0.6, 0.7, 0.2164], ["Si", 0.7, 0.4, 0.2164], ["Si", 0.8, 0.1, 0.2164], ["Si", 0.9, 0.8, 0.2164], ["Si", 1.0, 0.5, 0.2164], ["C", 0.15, 0.05, 0.1803], ["C", 0.45, 0.15, 0.1803], ["C", 0.35, 0.45, 0.1803], ["C", 0.65, 0.55, 0.1803], ["C", 0.55, 0.85, 0.1803], ["C", 0.85, 0.95, 0.1803], ["C", 0.75, 0.25, 0.1803], ["C", 0.05, 0.35, 0.1803], ["C", 0.95, 0.65, 0.1803], ["C", 0.25, 0.75, 0.1803], ["Si", 0.0, 0.0, 0.1443], ["Si", 0.3, 0.1, 0.1443], ["Si", 0.2, 0.4, 0.1443], ["Si", 0.5, 0.5, 0.1443], ["Si", 0.4, 0.8, 0.1443], ["Si", 0.7, 0.9, 0.1443], ["Si", 0.6, 0.2, 0.1443], ["Si", 0.9, 0.3, 0.1443], ["Si", 0.8, 0.6, 0.1443], ["Si", 0.1, 0.7, 0.1443], ["C", 0.25, 0.25, 0.1082], ["C", 0.35, 0.95, 0.1082], ["C", 0.45, 0.65, 0.1082], ["C", 0.55, 0.35, 0.1082], ["C", 0.65, 0.05, 0.1082], ["C", 0.75, 0.75, 0.1082], ["C", 0.85, 0.45, 0.1082], ["C", 0.95, 0.15, 0.1082], ["C", 0.05, 0.85, 0.1082], ["C", 0.15, 0.55, 0.1082], ["Si", 0.0991, 0.1998, 0.0738], ["Si", 0.1994, 0.8979, 0.0731], ["Si", 0.3008, 0.6013, 0.0728], ["Si", 0.401, 0.3017, 0.0729], ["Si", 0.501, 0.9949, 0.0726], ["Si", 0.5996, 0.7008, 0.0711], ["Si", 0.6981, 0.4018, 0.0718], ["Si", 0.7998, 0.0976, 0.072], ["Si", 0.8987, 0.8013, 0.0717], ["Si", 0.9991, 0.5033, 0.0731], ["C", 0.1464, 0.0495, 0.0383], ["C", 0.4496, 0.1465, 0.0385], ["C", 0.3549, 0.4539, 0.0366], ["C", 0.6492, 0.552, 0.0339], ["C", 0.5493, 0.8484, 0.0329], ["C", 0.8458, 0.9481, 0.0329], ["C", 0.7496, 0.2491, 0.0364], ["C", 0.0488, 0.3508, 0.0387], ["C", 0.95, 0.6529, 0.0354], ["C", 0.2483, 0.7487, 0.037], ["Si", 0.9996, 0.0002, 0.0008], ["Si", 0.2997, 0.0939, 0.0055], ["Si", 0.1995, 0.4056, 0.0064], ["Si", 0.4993, 0.5145, 0.9954], ["Si", 0.3927, 0.7994, 0.9989], ["Si", 0.6962, 0.8984, 0.9937], ["Si", 0.5994, 0.1889, 0.0036], ["Si", 0.9004, 0.3022, 0.0027], ["Si", 0.8028, 0.6007, 0.9997], ["Si", 0.1014, 0.699, 0.9999], ["B", 0.277, 0.5204, 0.6435], ["Si", 0.8002, 0.4901, 0.6219], ["B", 0.2301, 0.7477, 0.8632], ["N", 0.8365, 0.0323, 0.7396], ["B", 0.8273, 0.4165, 0.7053], ["N", 0.6988, 0.6778, 0.525], ["N", 0.456, 0.5604, 0.8499], ["N", 0.4225, 0.5146, 0.6403], ["N", 0.4513, 0.9462, 0.6815], ["N", 0.6453, 0.0565, 0.9674], ["N", 0.9689, 0.1603, 0.9718], ["N", 0.9762, 0.8823, 0.6289], ["Si", 0.1507, 0.6179, 0.786], ["B", 0.3379, 0.9452, 0.5678], ["B", 0.3133, 0.2026, 0.5829], ["B", 0.1666, 0.6862, 0.6973], ["B", 0.5736, 0.6418, 0.8391], ["Si", 0.1723, 0.7347, 0.5265], ["N", 0.3609, 0.4314, 0.4617], ["N", 0.8336, 0.5639, 0.8861], ["Si", 0.5874, 0.0673, 0.6746], ["N", 0.4554, 0.197, 0.9107], ["B", 0.5323, 0.5258, 0.609], ["N", 0.1431, 0.5552, 0.5272], ["B", 0.3932, 0.2995, 0.8843], ["N", 0.0964, 0.2817, 0.676], ["Si", 0.1679, 0.4922, 0.9184], ["N", 0.9109, 0.363, 0.6065], ["B", 0.1915, 0.1827, 0.6531], ["N", 0.0191, 0.9511, 0.795], ["N", 0.2475, 0.8734, 0.8866], ["N", 0.6432, 0.415, 0.6099], ["Si", 0.8651, 0.4094, 0.9143], ["N", 0.5502, 0.2237, 0.4891], ["B", 0.7777, 0.1686, 0.7247], ["B", 0.9532, 0.9133, 0.5028], ["N", 0.8323, 0.8221, 0.8444], ["N", 0.0522, 0.0206, 0.4883], ["N", 0.7223, 0.2906, 0.9128], ["N", 0.3388, 0.408, 0.9176], ["N", 0.5295, 0.3329, 0.9736], ["N", 0.2986, 0.7961, 0.561], ["N", 0.1452, 0.542, 0.9727], ["B", 0.3948, 0.2895, 0.9476], ["N", 0.3625, 0.317, 0.8389], ["N", 0.3004, 0.234, 0.7661], ["N", 0.2615, 0.9809, 0.747], ["N", 0.0554, 0.3694, 0.4592], ["N", 0.9983, 0.8163, 0.5369], ["B", 0.3364, 0.378, 0.7557], ["N", 0.8183, 0.7503, 0.7386], ["N", 0.2637, 0.0647, 0.8296], ["N", 0.2504, 0.5661, 0.6897], ["Si", 0.392, 0.2939, 0.4979], ["B", 0.7987, 0.5847, 0.5413], ["Si", 0.4273, 0.5604, 0.696], ["N", 0.2799, 0.1643, 0.4795], ["N", 0.2793, 0.4936, 0.7853], ["N", 0.8132, 0.6384, 0.5888], ["N", 0.2306, 0.6225, 0.8891], ["Si", 0.2807, 0.9408, 0.6909], ["N", 0.7484, 0.7402, 0.9642], ["N", 0.7216, 0.8732, 0.583], ["N", 0.8517, 0.449, 0.9711], ["N", 0.2548, 0.2495, 0.9735], ["B", 0.2293, 0.0179, 0.873], ["N", 0.8729, 0.2806, 0.7187], ["N", 0.5338, 0.697, 0.7145], ["N", 0.6316, 0.2006, 0.7127], ["N", 0.6741, 0.6225, 0.8035], ["Si", 0.0315, 0.4091, 0.644], ["B", 0.4406, 0.7733, 0.5794], ["B", 0.9248, 0.8921, 0.8213], ["Si", 0.6304, 0.1231, 0.912], ["N", 0.0441, 0.3616, 0.9089], ["N", 0.335, 0.9506, 0.9728], ["B", 0.0961, 0.9102, 0.6501], ["Si", 0.1858, 0.4137, 0.5604], ["Si", 0.7005, 0.6543, 0.9158], ["N", 0.8972, 0.4993, 0.6725], ["N", 0.2663, 0.0696, 0.5607], ["N", 0.8712, 0.4674, 0.5236], ["N", 0.3011, 0.2283, 0.6273], ["B", 0.6907, 0.2405, 0.5061], ["N", 0.34, 0.3259, 0.5513], ["N", 0.9548, 0.6392, 0.4587], ["N", 0.6261, 0.118, 0.6181], ["N", 0.6756, 0.9155, 0.6932], ["N", 0.086, 0.6835, 0.7373], ["N", 0.4199, 0.6579, 0.9651], ["N", 0.6737, 0.0061, 0.8766], ["B", 0.6747, 0.7271, 0.5724], ["N", 0.6454, 0.5608, 0.4576], ["N", 0.4781, 0.9192, 0.5839], ["B", 0.6612, 0.249, 0.5955], ["Si", 0.2042, 0.9265, 0.7959], ["N", 0.0716, 0.2698, 0.544], ["B", 0.9488, 0.6888, 0.7547], ["N", 0.1579, 0.0765, 0.9103], ["B", 0.624, 0.6841, 0.4852], ["N", 0.6954, 0.4595, 0.7237], ["N", 0.5405, 0.6657, 0.5894], ["B", 0.616, 0.9728, 0.5922], ["N", 0.6139, 0.7429, 0.8757], ["B", 0.0145, 0.2399, 0.7122], ["B", 0.785, 0.896, 0.7233], ["N", 0.4519, 0.4099, 0.7275], ["B", 0.5479, 0.8403, 0.6961], ["N", 0.5921, 0.5208, 0.9304], ["B", 0.5906, 0.3491, 0.7211], ["N", 0.8425, 0.9255, 0.4682], ["Si", 0.1972, 0.9221, 0.938], ["N", 0.1715, 0.039, 0.661], ["N", 0.0642, 0.8551, 0.9692], ["N", 0.2317, 0.7555, 0.4692], ["B", 0.6975, 0.8738, 0.8659], ["N", 0.217, 0.7593, 0.8156], ["Si", 0.0093, 0.5086, 0.4925], ["Si", 0.6775, 0.6321, 0.7448], ["N", 0.9665, 0.6106, 0.7978], ["Si", 0.1554, 0.1259, 0.5195], ["Si", 0.8955, 0.8194, 0.5876], ["Si", 0.9008, 0.3167, 0.5535], ["B", 0.6242, 0.3783, 0.9352], ["B", 0.3661, 0.4636, 0.8247], ["N", 0.5524, 0.8129, 0.4681], ["N", 0.1869, 0.8057, 0.6721], ["Si", 0.0974, 0.2133, 0.9364], ["B", 0.971, 0.0433, 0.7591], ["N", 0.0665, 0.1438, 0.7441], ["N", 0.776, 0.2488, 0.4655], ["Si", 0.8318, 0.6389, 0.8327], ["Si", 0.4153, 0.579, 0.9087], ["B", 0.2129, 0.1249, 0.7491], ["N", 0.7387, 0.2377, 0.5511], ["N", 0.1674, 0.478, 0.6145], ["B", 0.3097, 0.2014, 0.8127]]}, "structure_after_r2scan": {"lattice_angstrom": [[8.708, 4.354, 0.0], [-4.354, 8.708, 0.0], [0.0, 0.0, 30.178]], "sites_fractional": [["Si", 0.9808, 0.9995, 0.4354], ["Si", 0.2902, 0.1076, 0.4279], ["Si", 0.2082, 0.4028, 0.4303], ["Si", 0.5015, 0.4976, 0.4303], ["Si", 0.3933, 0.7914, 0.4391], ["Si", 0.6975, 0.8879, 0.4378], ["Si", 0.6247, 0.2118, 0.4351], ["Si", 0.9108, 0.3027, 0.4325], ["Si", 0.8029, 0.5967, 0.4296], ["Si", 0.1017, 0.7038, 0.431], ["C", 0.2498, 0.2531, 0.3929], ["C", 0.35, 0.9487, 0.4011], ["C", 0.443, 0.6505, 0.3972], ["C", 0.5556, 0.347, 0.396], ["C", 0.649, 0.0469, 0.4017], ["C", 0.7516, 0.751, 0.3962], ["C", 0.8509, 0.4464, 0.3952], ["C", 0.953, 0.1497, 0.3974], ["C", 0.0485, 0.8556, 0.3975], ["C", 0.156, 0.5538, 0.3953], ["Si", 0.0985, 0.1989, 0.3595], ["Si", 0.1984, 0.9004, 0.3616], ["Si", 0.3012, 0.6013, 0.3599], ["Si", 0.4045, 0.3003, 0.3597], ["Si", 0.5017, 0.0003, 0.3628], ["Si", 0.5985, 0.7004, 0.3618], ["Si", 0.7022, 0.3997, 0.3599], ["Si", 0.7994, 0.0988, 0.362], ["Si", 0.8995, 0.8012, 0.3609], ["Si", 0.0022, 0.5006, 0.3607], ["C", 0.15, 0.05, 0.3246], ["C", 0.45, 0.15, 0.3246], ["C", 0.35, 0.45, 0.3246], ["C", 0.65, 0.55, 0.3246], ["C", 0.55, 0.85, 0.3246], ["C", 0.85, 0.95, 0.3246], ["C", 0.75, 0.25, 0.3246], ["C", 0.05, 0.35, 0.3246], ["C", 0.95, 0.65, 0.3246], ["C", 0.25, 0.75, 0.3246], ["Si", 0.0, 0.0, 0.2886], ["Si", 0.3, 0.1, 0.2886], ["Si", 0.2, 0.4, 0.2886], ["Si", 0.5, 0.5, 0.2886], ["Si", 0.4, 0.8, 0.2886], ["Si", 0.7, 0.9, 0.2886], ["Si", 0.6, 0.2, 0.2886], ["Si", 0.9, 0.3, 0.2886], ["Si", 0.8, 0.6, 0.2886], ["Si", 0.1, 0.7, 0.2886], ["C", 0.25, 0.25, 0.2525], ["C", 0.35, 0.95, 0.2525], ["C", 0.45, 0.65, 0.2525], ["C", 0.55, 0.35, 0.2525], ["C", 0.65, 0.05, 0.2525], ["C", 0.75, 0.75, 0.2525], ["C", 0.85, 0.45, 0.2525], ["C", 0.95, 0.15, 0.2525], ["C", 0.05, 0.85, 0.2525], ["C", 0.15, 0.55, 0.2525], ["Si", 0.1, 0.2, 0.2164], ["Si", 0.2, 0.9, 0.2164], ["Si", 0.3, 0.6, 0.2164], ["Si", 0.4, 0.3, 0.2164], ["Si", 0.5, 1.0, 0.2164], ["Si", 0.6, 0.7, 0.2164], ["Si", 0.7, 0.4, 0.2164], ["Si", 0.8, 0.1, 0.2164], ["Si", 0.9, 0.8, 0.2164], ["Si", 1.0, 0.5, 0.2164], ["C", 0.15, 0.05, 0.1803], ["C", 0.45, 0.15, 0.1803], ["C", 0.35, 0.45, 0.1803], ["C", 0.65, 0.55, 0.1803], ["C", 0.55, 0.85, 0.1803], ["C", 0.85, 0.95, 0.1803], ["C", 0.75, 0.25, 0.1803], ["C", 0.05, 0.35, 0.1803], ["C", 0.95, 0.65, 0.1803], ["C", 0.25, 0.75, 0.1803], ["Si", 0.0, 0.0, 0.1443], ["Si", 0.3, 0.1, 0.1443], ["Si", 0.2, 0.4, 0.1443], ["Si", 0.5, 0.5, 0.1443], ["Si", 0.4, 0.8, 0.1443], ["Si", 0.7, 0.9, 0.1443], ["Si", 0.6, 0.2, 0.1443], ["Si", 0.9, 0.3, 0.1443], ["Si", 0.8, 0.6, 0.1443], ["Si", 0.1, 0.7, 0.1443], ["C", 0.25, 0.25, 0.1082], ["C", 0.35, 0.95, 0.1082], ["C", 0.45, 0.65, 0.1082], ["C", 0.55, 0.35, 0.1082], ["C", 0.65, 0.05, 0.1082], ["C", 0.75, 0.75, 0.1082], ["C", 0.85, 0.45, 0.1082], ["C", 0.95, 0.15, 0.1082], ["C", 0.05, 0.85, 0.1082], ["C", 0.15, 0.55, 0.1082], ["Si", 0.0992, 0.1998, 0.0736], ["Si", 0.1996, 0.8978, 0.0728], ["Si", 0.301, 0.601, 0.0724], ["Si", 0.401, 0.3022, 0.0725], ["Si", 0.5007, 0.9952, 0.0723], ["Si", 0.5995, 0.7004, 0.0708], ["Si", 0.6981, 0.4016, 0.0716], ["Si", 0.7999, 0.0977, 0.0718], ["Si", 0.8992, 0.8008, 0.0715], ["Si", 0.9995, 0.5026, 0.0729], ["C", 0.1467, 0.0497, 0.0381], ["C", 0.4494, 0.1465, 0.0383], ["C", 0.3554, 0.4541, 0.0359], ["C", 0.6497, 0.5515, 0.0338], ["C", 0.5492, 0.8485, 0.0329], ["C", 0.8462, 0.9477, 0.033], ["C", 0.7494, 0.2487, 0.0362], ["C", 0.049, 0.3504, 0.0384], ["C", 0.9505, 0.6524, 0.0353], ["C", 0.2488, 0.7484, 0.0367], ["Si", 0.0, 0.9998, 0.0006], ["Si", 0.2997, 0.0942, 0.0049], ["Si", 0.1999, 0.4054, 0.0058], ["Si", 0.5019, 0.5147, 0.9938], ["Si", 0.3926, 0.7997, 0.9983], ["Si", 0.6966, 0.8978, 0.9938], ["Si", 0.5992, 0.188, 0.0032], ["Si", 0.9006, 0.3013, 0.0022], ["Si", 0.8035, 0.6, 0.9996], ["Si", 0.1017, 0.6986, 0.9996], ["B", 0.2827, 0.5214, 0.6427], ["Si", 0.8056, 0.4893, 0.6212], ["B", 0.2305, 0.7463, 0.8626], ["N", 0.8393, 0.0288, 0.7381], ["B", 0.8305, 0.4138, 0.7042], ["N", 0.7061, 0.6798, 0.5232], ["N", 0.4575, 0.5595, 0.8497], ["N", 0.4285, 0.515, 0.6396], ["N", 0.4545, 0.9414, 0.6801], ["N", 0.6457, 0.055, 0.9672], ["N", 0.9697, 0.1593, 0.9716], ["N", 0.9791, 0.8951, 0.6273], ["Si", 0.1534, 0.6157, 0.7851], ["B", 0.3429, 0.9442, 0.5674], ["B", 0.3185, 0.2013, 0.583], ["B", 0.1688, 0.6856, 0.6963], ["B", 0.5753, 0.6398, 0.8385], ["Si", 0.1755, 0.7345, 0.5263], ["N", 0.3621, 0.4303, 0.4607], ["N", 0.8328, 0.5629, 0.886], ["Si", 0.5907, 0.0639, 0.6734], ["N", 0.457, 0.1975, 0.9099], ["B", 0.5374, 0.525, 0.6079], ["N", 0.1478, 0.5541, 0.5258], ["B", 0.3945, 0.2965, 0.8826], ["N", 0.1025, 0.282, 0.6759], ["Si", 0.168, 0.4911, 0.9177], ["N", 0.9178, 0.3636, 0.6056], ["B", 0.1992, 0.1841, 0.6533], ["N", 0.0201, 0.9489, 0.7939], ["N", 0.2456, 0.8718, 0.8861], ["N", 0.6494, 0.414, 0.6083], ["Si", 0.8653, 0.4091, 0.9141], ["N", 0.5529, 0.2251, 0.4885], ["B", 0.7808, 0.1655, 0.7234], ["B", 0.9574, 0.9119, 0.5023], ["N", 0.8337, 0.8197, 0.8435], ["N", 0.0559, 0.0197, 0.4879], ["N", 0.7227, 0.2896, 0.9128], ["N", 0.3382, 0.4064, 0.9167], ["N", 0.5289, 0.331, 0.9731], ["N", 0.3035, 0.7951, 0.56], ["N", 0.1455, 0.542, 0.9721], ["B", 0.3956, 0.289, 0.9468], ["N", 0.3667, 0.3147, 0.8375], ["N", 0.3006, 0.2307, 0.7649], ["N", 0.2631, 0.9772, 0.7462], ["N", 0.0562, 0.3684, 0.4582], ["N", 0.0026, 0.8149, 0.536], ["B", 0.3373, 0.3733, 0.754], ["N", 0.8216, 0.7474, 0.7378], ["N", 0.2658, 0.0629, 0.8291], ["N", 0.2551, 0.567, 0.6889], ["Si", 0.3942, 0.2937, 0.4976], ["B", 0.8037, 0.5851, 0.5405], ["Si", 0.4313, 0.5572, 0.6954], ["N", 0.2829, 0.1648, 0.4794], ["N", 0.2829, 0.4914, 0.7845], ["N", 0.8182, 0.6382, 0.5878], ["N", 0.2303, 0.6202, 0.8881], ["Si", 0.2841, 0.9366, 0.6901], ["N", 0.7484, 0.7396, 0.9643], ["N", 0.7265, 0.8732, 0.5819], ["N", 0.8528, 0.4487, 0.971], ["N", 0.2544, 0.2494, 0.9731], ["B", 0.2304, 0.0171, 0.8722], ["N", 0.8757, 0.2773, 0.7168], ["N", 0.5383, 0.6945, 0.7136], ["N", 0.6345, 0.1976, 0.7116], ["N", 0.6756, 0.6199, 0.8031], ["Si", 0.0374, 0.4096, 0.6438], ["B", 0.4467, 0.7724, 0.5778], ["B", 0.9252, 0.8898, 0.8197], ["Si", 0.6314, 0.1203, 0.9116], ["N", 0.0434, 0.3604, 0.9087], ["N", 0.3348, 0.9511, 0.9723], ["B", 0.0983, 0.9145, 0.65], ["Si", 0.1902, 0.4143, 0.5602], ["Si", 0.7005, 0.654, 0.9156], ["N", 0.901, 0.4985, 0.672], ["N", 0.2705, 0.0691, 0.5609], ["N", 0.8736, 0.4669, 0.5227], ["N", 0.3067, 0.2314, 0.6268], ["B", 0.6942, 0.2386, 0.5056], ["N", 0.3437, 0.3258, 0.5509], ["N", 0.9577, 0.6376, 0.4577], ["N", 0.6298, 0.1168, 0.6168], ["N", 0.6801, 0.9121, 0.6914], ["N", 0.0888, 0.6813, 0.7364], ["N", 0.419, 0.6592, 0.9639], ["N", 0.678, 0.0051, 0.8759], ["B", 0.6801, 0.7268, 0.5711], ["N", 0.6459, 0.5606, 0.4566], ["N", 0.4842, 0.9188, 0.5814], ["B", 0.6663, 0.2482, 0.5949], ["Si", 0.2057, 0.9239, 0.7951], ["N", 0.0763, 0.2703, 0.5427], ["B", 0.9513, 0.6862, 0.7535], ["N", 0.1586, 0.0766, 0.9096], ["B", 0.6268, 0.6839, 0.4846], ["N", 0.6993, 0.4561, 0.7229], ["N", 0.5452, 0.6638, 0.5873], ["B", 0.6208, 0.9728, 0.5909], ["N", 0.6151, 0.7426, 0.8753], ["B", 0.0171, 0.2368, 0.711], ["B", 0.7883, 0.8929, 0.722], ["N", 0.4552, 0.4066, 0.7271], ["B", 0.5524, 0.8372, 0.6948], ["N", 0.5916, 0.5195, 0.9314], ["B", 0.5939, 0.3454, 0.7205], ["N", 0.8464, 0.9249, 0.4673], ["Si", 0.1969, 0.9218, 0.9373], ["N", 0.1787, 0.0405, 0.661], ["N", 0.0642, 0.8546, 0.9689], ["N", 0.2344, 0.7546, 0.4681], ["B", 0.7011, 0.8717, 0.8654], ["N", 0.2189, 0.757, 0.8152], ["Si", 0.0122, 0.5072, 0.4922], ["Si", 0.6806, 0.6283, 0.7438], ["N", 0.9683, 0.6078, 0.797], ["Si", 0.1602, 0.1247, 0.5196], ["Si", 0.899, 0.8213, 0.5875], ["Si", 0.9056, 0.316, 0.553], ["B", 0.6237, 0.3756, 0.9349], ["B", 0.3681, 0.4618, 0.8238], ["N", 0.5546, 0.8121, 0.4668], ["N", 0.1863, 0.8046, 0.6705], ["Si", 0.0982, 0.2125, 0.9362], ["B", 0.9733, 0.0407, 0.7576], ["N", 0.0683, 0.1407, 0.7428], ["N", 0.7773, 0.2461, 0.4643], ["Si", 0.8336, 0.6378, 0.8318], ["Si", 0.4146, 0.5771, 0.908], ["B", 0.214, 0.1217, 0.7474], ["N", 0.7438, 0.2361, 0.5502], ["N", 0.1711, 0.4817, 0.6138], ["B", 0.3116, 0.199, 0.8112]]}, "definitions": "The barrier for holes is the channel's valence edge less the insulator's, and that for electrons is the insulator's conduction edge less the channel's. By our own rule, the glass's valence edge passes over one filled level for every 20 anions, which in oxides usually puts it 0.2 to 0.7 eV under the highest, and with nitrogen can put it further. Its conduction edge passes over up to as many empty levels that are spread over fewer than ten atoms.", "run_times": ["r²SCAN and HSE06 on the channel's crystal in our DFT code (8 atoms): 9 s on 16 vCPUs (AMD EPYC).", "melt, quench and vibrations of the glass with PET-MAD, 6 runs (143 atoms): 1,501 to 4,120 s each on 4 vCPUs (AMD EPYC, Intel Xeon).", "r²SCAN relaxation of the glass in our DFT code, 4 runs (143 atoms): 183 to 341 s each on 16 vCPUs (Intel Xeon).", "levels of the glass in our DFT code, once with HSE06 and twice with dielectric-dependent PBE0, 4 runs (143 atoms): 163 to 369 s each on 16 vCPUs (AMD EPYC, Intel Xeon).", "r²SCAN relaxation of the glass in our DFT code, with no result, 2 runs: 175 to 1,071 s each on 16 vCPUs (AMD EPYC, Intel Xeon).", "melt and quench of the insulator on the channel with PET-MAD, 10 runs (267 atoms): 775 to 1,856 s each on 16 vCPUs (AMD EPYC, Intel Xeon).", "r²SCAN relaxation of the stack in our DFT code, 10 runs (267 atoms): 91 to 273 s each on 16 vCPUs (AMD EPYC, Intel Xeon)."]}